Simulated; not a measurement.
{"formula": "Na2LiMn(CO3)(PO4)", "space_group": "P2_1/m", "property": "altermagnetism and spin splitting", "method": {"name": "r²SCAN+U (U = 1.7 eV on Mn)", "program": "dft", "known_error": "Its classing of a given order agreed with a second analysis for all 137 antiferromagnets in our tests, so it is as sure as the calculated order and structure."}, "notes": ["In the calculated order, spins are opposed in half of the Mn–Mn pairs at 4.73 Å and in half at 5.06 Å. The real crystal's pattern can be another.", "The remaining notes are on the crystal's structure and ground state.", "In our tests on oxides of divalent Mn or Ni, the gap in r²SCAN with a U was mostly too narrow, by up to 1.8 eV.", "r²SCAN+U can choose the wrong magnetic order, or give one to a crystal that really has none."], "values": {"is_altermagnet": false, "largest_spin_moment_within_a_sphere_μB": 4.19}, "structure": {"cell": {"a": 5.16, "b": 6.767, "c": 8.788, "beta": 93.99}, "sites": [["Na", "4f", 0.2154, 0.0063, 0.2484], ["Li", "2e", 0.3773, 0.25, 0.8754], ["Mn", "2e", 0.7038, 0.25, 0.3628], ["C", "2e", 0.7306, 0.25, 0.0581], ["P", "2e", 0.2157, 0.25, 0.5918], ["O", "2e", 0.3195, 0.25, 0.4321], ["O", "2e", 0.4941, 0.25, 0.0993], ["O", "2e", 0.7679, 0.25, 0.9154], ["O", "2e", 0.9152, 0.25, 0.574], ["O", "2e", 0.9213, 0.25, 0.16], ["O", "4f", 0.3106, 0.0692, 0.6877]], "relaxed_in": "r²SCAN+U (U = 1.7 eV on Mn)", "starting_structure": "a calculated one from the Materials Project"}, "ground_state": {"method": "r²SCAN+U", "program": "dft", "energy_above_hull_meV_per_atom": 30, "magnetic_order": "antiferromagnetic"}, "notes_on_the_results": {"notes": ["It isn't an altermagnet, since a translation takes one spin's atoms to the other's, which makes the two spins' bands the same at every k-point. None of the orders that were searched is one.", "The remaining notes are on the crystal's structure and ground state.", "Another structure of this formula, one from the Materials Project in space group P1, lies 7 meV per atom below the crystal."]}}